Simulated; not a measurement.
{"formula": "YPd3Al2", "space_group": "P6_3/mmc", "property": "orbital make-up of the electronic states", "method": {"name": "r²SCAN, with Löwdin's projections of the states", "program": "our DFT code", "known_error": "In our tests on 61 crystals, our DFT code and VASP agreed within 0.05 eV on a centre and 1 point on a share nine times in ten, but another choice of orbitals often changes a share by 10 to 60% of itself, and typically moves a centre by 0.1 eV, or by 0.3 for an early metal's d and 0.7 for a metal's p."}, "notes": ["Our DFT code projects the states on free atoms' orbitals, made orthogonal by Löwdin's method, and our own script averages over energy, so counts and shares are approximate.", "A shell's centre is the mean energy of the middle 80% of its filled states, over all its element's atoms, and its marks are the means around their 10% and 90% points. Its count includes its share of the bonds, so a formally empty shell has one too.", "Energies are from the Fermi level, and states are counted down to −12 eV, or −17 for Y 4d and Al 3p. A shell may have gaps between its marks, so its centre is a mean and needn't be a level. Weight in a distant band can pull a mark far out, and the centre too.", "Densities of states are of both spins, and are converged to about 5%, except beside narrow peaks and in dips. Those at the Fermi level are averaged over about 0.1 eV, so beside a steep edge they take in its tail.", "The rest of the states lies in shells that aren't named, such as most elements' outer s, or in no orbital, as between the atoms. Most metals' empty p shells aren't projected on, so their neighbours' counts and shares take in part of that weight.", "The d shell of Y is wide enough to take in part of the neighbours' states, so its weight in the filled states and at the Fermi level can be too high."], "structure": {"cell": {"a": 4.329, "c": 12.695}, "sites": [["Y", "2b", 0, 0, 0.25], ["Pd", "2a", 0, 0, 0], ["Pd", "4f", "1/3", "2/3", 0.1262], ["Al", "4f", "1/3", "2/3", 0.573]], "relaxed_in": "r²SCAN", "starting_structure": "a calculated one from the Open Quantum Materials Database"}, "values": {"filled_shells": {"Y 4d": {"electrons_per_atom": 1.9, "centre_eV": -2.58, "lower_mark_eV": -5.5, "upper_mark_eV": -0.4}, "Pd 4d": {"electrons_per_atom": 9.3, "centre_eV": -3.76, "lower_mark_eV": -5.3, "upper_mark_eV": -2.4}, "Al 3p": {"electrons_per_atom": 2.2, "centre_eV": -3.39, "lower_mark_eV": -6.6, "upper_mark_eV": -0.5}}, "states_at_the_fermi_level_per_eV_per_atom": 0.37, "mean_states_per_eV_per_atom_in_ranges_from_the_fermi_level": {"−1.5 to 0 eV": 0.41, "−0.3 to 0 eV": 0.35, "0 to 0.3 eV": 0.39, "0 to 1.5 eV": 0.39}, "shares_at_the_fermi_level_percent": {"Al 3p": 31, "Y 4d": 27, "Pd 4d": 24, "the rest": 18}, "states_at_the_fermi_level_per_eV_per_atom_of_its_element": {"Y 4d": 0.6, "Pd 4d": 0.18, "Al 3p": 0.34}}, "ground_state": {"method": "r²SCAN", "program": "our DFT code", "energy_above_hull_meV_per_atom": 0, "magnetic_order": "none"}, "notes_on_the_results": {"notes": ["Within 1.5 eV of the Fermi level the density of states, per eV and atom and averaged over about 0.1 eV, is highest (0.50) at +0.65 eV. Within 1.5 eV of the Fermi level it is lowest (0.29) at +1.25 eV."]}, "run_times": {"this_property": ["Our DFT code, r²SCAN single point with density of states (12 atoms, 300 k-points, 1,944-point k-mesh for the density of states): 16 s on 16 vCPUs (AMD EPYC)."]}}